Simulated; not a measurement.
{"formula": "HgZn3Se4", "space_group": "Pmn2_1", "property": "infrared spectrum", "method": {"name": "r²SCAN+rVV10, from the harmonic vibrations at Γ and the Born charges, with the response to a field in r²SCAN", "program": "dft", "known_error": "In our tests of r²SCAN on 200 measured infrared and Raman lines of 41 crystals, half of the frequencies were within 1.6% and nine in ten within 7%, soft ones worst, but no intensity was compared with a measurement."}, "notes": ["By symmetry, the optical modes are 10A2, seen in Raman spectra alone; and 13A1 + 9B1 + 13B2, seen in both Raman and infrared spectra.", "Only a few kinds of bond are examined in naming a mode's motion, so it may also stretch others.", "The lines are at their harmonic, transverse frequencies. Stability away from Γ wasn't calculated. Intensities are areas, averaged over directions and for a mole of the formula as it's written. A relative one has the largest as 100, and is null where symmetry forbids the line. Brackets give the direction of the field that is absorbed. Only the main shares of the kinetic energy are given.", "The values leave out spin–orbit coupling.", "The remaining notes are on the crystal's structure and ground state.", "Without spin–orbit coupling, a narrow gap in r²SCAN+rVV10 of a compound of Sb, Te, Hg or Tl can be too wide as well as too narrow."], "caution": "Some of these results are doubtful; see the notes after them.", "values": {"infrared_active_lines": 35, "strongest_line_cm-1": 186, "its_intensity_km_per_mol": 242, "total_intensity_km_per_mol": 1374, "highest_polar_longitudinal_frequency_cm-1": 244, "lines": [{"frequency_cm-1": 30, "symmetry": "A2", "relative_intensity": null, "raman_active": true, "kinetic_energy": "Hg 71%, Se 22%"}, {"frequency_cm-1": 33, "symmetry": "A1 (∥ c)", "relative_intensity": 0, "raman_active": true, "kinetic_energy": "Hg 70%, Se 21%"}, {"frequency_cm-1": 42, "symmetry": "B1 (∥ a)", "relative_intensity": 2, "raman_active": true, "kinetic_energy": "Hg 47%, Se 27%, Zn 26%"}, {"frequency_cm-1": 42, "symmetry": "B2 (∥ b)", "relative_intensity": 0, "raman_active": true, "kinetic_energy": "Hg 79%, Se 16%"}, {"frequency_cm-1": 48, "symmetry": "A2", "relative_intensity": null, "raman_active": true, "kinetic_energy": "Zn 51%, Se 49%"}, {"frequency_cm-1": 51, "symmetry": "B2 (∥ b)", "relative_intensity": 3, "raman_active": true, "kinetic_energy": "Hg 52%, Zn 26%, Se 22%"}, {"frequency_cm-1": 51, "symmetry": "A1 (∥ c)", "relative_intensity": 4, "raman_active": true, "kinetic_energy": "Hg 53%, Zn 24%, Se 23%"}, {"frequency_cm-1": 61, "symmetry": "A1 (∥ c)", "relative_intensity": 0, "raman_active": true, "kinetic_energy": "Zn 47%, Se 42%"}, {"frequency_cm-1": 70, "symmetry": "A2", "relative_intensity": null, "raman_active": true, "kinetic_energy": "Zn 57%, Se 41%"}, {"frequency_cm-1": 72, "symmetry": "B1 (∥ a)", "relative_intensity": 0, "raman_active": true, "kinetic_energy": "Zn 58%, Se 41%"}, {"frequency_cm-1": 74, "symmetry": "B2 (∥ b)", "relative_intensity": 0, "raman_active": true, "kinetic_energy": "Zn 57%, Se 42%"}, {"frequency_cm-1": 78, "symmetry": "A2", "relative_intensity": null, "raman_active": true, "kinetic_energy": "Zn 61%, Se 36%"}, {"frequency_cm-1": 83, "symmetry": "B1 (∥ a)", "relative_intensity": 0, "raman_active": true, "kinetic_energy": "Zn 64%, Se 32%"}, {"frequency_cm-1": 86, "symmetry": "A1 (∥ c)", "relative_intensity": 0, "raman_active": true, "kinetic_energy": "Zn 65%, Se 34%"}, {"frequency_cm-1": 122, "symmetry": "A2", "relative_intensity": null, "raman_active": true, "kinetic_energy": "Zn 48%, Se 39%"}, {"frequency_cm-1": 126, "symmetry": "B2 (∥ b)", "relative_intensity": 2, "raman_active": true, "kinetic_energy": "Se 47%, Zn 45%"}, {"frequency_cm-1": 137, "symmetry": "B2 (∥ b)", "relative_intensity": 3, "raman_active": true, "kinetic_energy": "Se 48%, Zn 44%"}, {"frequency_cm-1": 144, "symmetry": "B1 (∥ a)", "relative_intensity": 23, "raman_active": true, "kinetic_energy": "Se 43%, Zn 36%, Hg 20%"}, {"frequency_cm-1": 151, "symmetry": "A1 (∥ c)", "relative_intensity": 2, "raman_active": true, "kinetic_energy": "Se 47%, Zn 36%, Hg 17%"}, {"frequency_cm-1": 155, "symmetry": "B2 (∥ b)", "relative_intensity": 0, "raman_active": true, "kinetic_energy": "Se 46%, Zn 45%"}, {"frequency_cm-1": 156, "symmetry": "A1 (∥ c)", "relative_intensity": 18, "raman_active": true, "kinetic_energy": "Zn 48%, Se 37%, Hg 16%"}, {"frequency_cm-1": 162, "symmetry": "A2", "relative_intensity": null, "raman_active": true, "kinetic_energy": "Se 85%"}, {"frequency_cm-1": 170, "symmetry": "A1 (∥ c)", "relative_intensity": 0, "raman_active": true, "kinetic_energy": "Se 95%"}, {"frequency_cm-1": 173, "symmetry": "B2 (∥ b)", "relative_intensity": 64, "raman_active": true, "kinetic_energy": "Se 80%"}, {"frequency_cm-1": 180, "symmetry": "B1 (∥ a)", "relative_intensity": 5, "raman_active": true, "kinetic_energy": "Se 98%"}, {"frequency_cm-1": 180, "symmetry": "B2 (∥ b)", "relative_intensity": 0, "raman_active": true, "kinetic_energy": "Se 72%, Zn 23%"}, {"frequency_cm-1": 182, "symmetry": "A1 (∥ c)", "relative_intensity": 4, "raman_active": true, "kinetic_energy": "Se 63%, Zn 36%", "motion": "stretches Zn–Se"}, {"frequency_cm-1": 186, "symmetry": "A1 (∥ c)", "relative_intensity": 100, "raman_active": true, "kinetic_energy": "Zn 51%, Se 47%", "motion": "stretches Zn–Se"}, {"frequency_cm-1": 189, "symmetry": "B1 (∥ a)", "relative_intensity": 50, "raman_active": true, "kinetic_energy": "Zn 63%, Se 36%", "motion": "stretches Zn–Se"}, {"frequency_cm-1": 195, "symmetry": "A1 (∥ c)", "relative_intensity": 0, "raman_active": true, "kinetic_energy": "Se 64%, Zn 36%", "motion": "stretches Zn–Se"}, {"frequency_cm-1": 203, "symmetry": "A2", "relative_intensity": null, "raman_active": true, "kinetic_energy": "Se 51%, Zn 49%", "motion": "stretches Zn–Se"}, {"frequency_cm-1": 205, "symmetry": "B2 (∥ b)", "relative_intensity": 0, "raman_active": true, "kinetic_energy": "Zn 55%, Se 45%", "motion": "stretches Zn–Se"}, {"frequency_cm-1": 207, "symmetry": "B1 (∥ a)", "relative_intensity": 86, "raman_active": true, "kinetic_energy": "Se 54%, Zn 46%", "motion": "stretches Zn–Se"}, {"frequency_cm-1": 209, "symmetry": "B2 (∥ b)", "relative_intensity": 77, "raman_active": true, "kinetic_energy": "Zn 52%, Se 48%", "motion": "stretches Zn–Se"}, {"frequency_cm-1": 211, "symmetry": "A2", "relative_intensity": null, "raman_active": true, "kinetic_energy": "Se 53%, Zn 47%", "motion": "stretches Zn–Se"}, {"frequency_cm-1": 213, "symmetry": "A1 (∥ c)", "relative_intensity": 37, "raman_active": true, "kinetic_energy": "Se 56%, Zn 44%", "motion": "stretches Zn–Se"}, {"frequency_cm-1": 213, "symmetry": "B2 (∥ b)", "relative_intensity": 0, "raman_active": true, "kinetic_energy": "Se 68%, Zn 32%", "motion": "stretches Zn–Se"}, {"frequency_cm-1": 214, "symmetry": "B1 (∥ a)", "relative_intensity": 8, "raman_active": true, "kinetic_energy": "Se 59%, Zn 41%", "motion": "stretches Zn–Se"}, {"frequency_cm-1": 216, "symmetry": "B2 (∥ b)", "relative_intensity": 0, "raman_active": true, "kinetic_energy": "Se 61%, Zn 39%", "motion": "stretches Zn–Se"}, {"frequency_cm-1": 216, "symmetry": "A2", "relative_intensity": null, "raman_active": true, "kinetic_energy": "Se 58%, Zn 42%", "motion": "stretches Zn–Se"}, {"frequency_cm-1": 218, "symmetry": "A2", "relative_intensity": null, "raman_active": true, "kinetic_energy": "Se 66%, Zn 34%", "motion": "stretches Zn–Se"}, {"frequency_cm-1": 220, "symmetry": "B1 (∥ a)", "relative_intensity": 7, "raman_active": true, "kinetic_energy": "Se 64%, Zn 35%", "motion": "stretches Zn–Se"}, {"frequency_cm-1": 222, "symmetry": "A1 (∥ c)", "relative_intensity": 38, "raman_active": true, "kinetic_energy": "Se 62%, Zn 37%", "motion": "stretches Zn–Se"}, {"frequency_cm-1": 224, "symmetry": "A1 (∥ c)", "relative_intensity": 1, "raman_active": true, "kinetic_energy": "Se 66%, Zn 34%", "motion": "stretches Zn–Se"}, {"frequency_cm-1": 228, "symmetry": "B2 (∥ b)", "relative_intensity": 30, "raman_active": true, "kinetic_energy": "Se 61%, Zn 39%", "motion": "stretches Zn–Se"}]}, "structure": {"cell": {"a": 8.127, "b": 7.031, "c": 6.69}, "sites": [["Hg", "2a", 0, 0.1651, 0], ["Zn", "2a", 0, 0.8261, 0.4948], ["Zn", "4b", 0.2495, 0.3357, 0.4927], ["Se", "2a", 0, 0.161, 0.3953], ["Se", "2a", 0, 0.8109, 0.86], ["Se", "4b", 0.2364, 0.6579, 0.3583]], "relaxed_in": "r²SCAN+rVV10", "starting_structure": "a calculated one from the Alexandria database"}, "ground_state": {"method": "r²SCAN+rVV10", "program": "dft", "energy_above_hull_meV_per_atom": 15, "magnetic_order": "none"}, "notes_on_the_results": {"notes": ["The second strongest line, at 207 cm⁻¹, is 86% as strong as the strongest, so a small error could make them change places.", "The Born charges, as means over directions and each element's atoms, are 2.55 for Hg, 2.06 for Zn and −2.18 for Se."]}, "run_times": {"this_property": ["r²SCAN+rVV10 finite-difference Γ-point phonons with their ground state (16 atoms, 72 k-points): 5.4 min on 16 vCPUs (AMD EPYC).", "r²SCAN DFPT permittivity and Born charges with their ground state (16 atoms, 72 k-points, 294-point k-mesh for the density and further k-points of its own for the field's response): 3.8 min on 16 vCPUs (AMD EPYC).", "Together these used 2.4 vCPU-hours."]}}